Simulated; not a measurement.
{"formula": "Ba2Sr3Zn2", "space_group": "Cmmm", "property": "phonon-limited electrical resistivity", "method": {"name": "An attempt at harmonic phonons and their coupling to the electrons by linear response in r²SCAN, without spin–orbit coupling", "program": "dft", "known_error": "In our tests, several metals that have been made had an imaginary phonon in PBEsol, and of the 48 that didn't, three had one in r²SCAN."}, "values": {"resistivity_300K_microohm_cm": null}, "structure": {"cell": {"a": 4.064, "b": 36.649, "c": 4.025}, "sites": [["Ba", "4i", 0, 0.1942, 0], ["Sr", "2c", 0.5, 0, 0.5], ["Sr", "4i", 0, 0.0908, 0], ["Zn", "4j", 0, 0.3606, 0.5]], "relaxed_in": "r²SCAN", "starting_structure": "a calculated one from the Alexandria database"}, "ground_state": {"method": "r²SCAN", "program": "dft", "energy_above_hull_meV_per_atom": 25, "magnetic_order": "none"}, "notes_on_the_results": {"notes": ["No value is given. In r²SCAN it has an imaginary harmonic phonon, of 0.4i meV at Γ, which is small enough to be an error of the meshes or the functional. In that phonon, Ba has 51% of the atoms' mean square displacement, Zn 31% and Sr 18%. That displacement is 100% along c. Ba moves almost rigidly with its nearest neighbours (Zn and Sr). The interpolated phonons have a larger imaginary one, of 1.6i meV, which may be a real instability or the interpolation's fault. There were 3 runs, in which the phonons' mesh, the k-points and the Fermi surface's mesh stood for supercells of the following widths. At 12, 36 and 97 Å, some phonons came out imaginary between the calculated wavevectors. At 16, 32 and 97 Å, the same happened. At 20, 40 and 121 Å, a calculated phonon was imaginary, at 0.4i meV. No larger mesh was tried, by our limits on a calculation's memory and time."]}, "run_times": {"this_property": ["r²SCAN single point (7 atoms, 42 k-points): 10 s on 4 vCPUs (Intel Xeon).", "r²SCAN relaxation, 2 runs (7 atoms, 3 steps): 9 s (160 k-points) and 15 s (288 k-points) on 16 vCPUs (Intel Xeon).", "r²SCAN DFPT electron–phonon coupling with its ground state, Boltzmann resistivity and Eliashberg equations, completed despite an imaginary phonon, 3 runs (7 atoms): from 31 min (160 k-points, 20-point q-mesh, 4,320-point fine k- and q-mesh) to 39 min (200 k-points, 25-point q-mesh, 5,400-point fine k- and q-mesh) on 60 vCPUs (Intel Xeon), summing to 1.8 h.", "Together these used 107 vCPU-hours."]}}